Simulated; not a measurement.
{"formula": "Pd2MnSn", "space_group": "Fm-3m", "property": "relaxed structure and ground state", "method": {"name": "OFR2", "program": "VASP 6.6.1", "in_general": "The crystal is relaxed with density functional theory in VASP, a plane-wave PAW code, using OFR2, a meta-GGA functional that takes the density's Laplacian in place of the orbitals' kinetic energy, with spin. DFT starts from a learned potential's guess (PET-MAD or PET-OMat) where that lies near the starting structure, and from the starting structure too where the guess goes far. A few collinear magnetic orders are tried wherever a moment survives, and the relaxation keeps the starting symmetry unless such an order lowers it. All this is at 0 K, for perfectly ordered crystals, without zero-point energy, spin–orbit coupling, a Hubbard U or long-range dispersion forces. VASP gives the energies, forces and stresses, and our own optimiser moves the atoms and the cell, with the stress corrected for the finite cutoff. In our tests 14 of 17 magnets with up to four atoms gave a result, for 4 to 38 core-hours each, and most larger ones hadn't after three hours on 16 CPUs. Its stress missed its energy's slope by enough to move the volumes of elemental H, Mn and Fe by 4 to 5%, and its forces on Zr were noisy by up to 0.08 eV/Å. Two elements that it doesn't take here converged in it to energies that seem too low by over 0.1 eV per atom, and a compound could do the same.", "caveats": ["In our tests this functional took one or more elements, which it isn't run on, to energies that seem too low by over 0.1 eV per atom. A compound could do the same."]}, "structure": {"cell": {"a": 6.339}, "sites": [["Pd", "8c", 0.25, 0.25, 0.25], ["Mn", "4a", 0, 0, 0], ["Sn", "4b", 0.5, 0.5, 0.5]], "relaxed_in": "OFR2", "starting_structure": "a measured one from the Crystallography Open Database", "before_relaxation": {"space_group": "Fm-3m", "cell": {"a": 6.383}, "sites": [["Pd", "8c", 0.25, 0.25, 0.25], ["Mn", "4a", 0, 0, 0], ["Sn", "4b", 0.5, 0.5, 0.5]]}}, "values": {"volume_Å3_per_atom": 15.92, "density_g_per_cm3": 10.08, "formation_energy_eV_per_atom": -0.413, "band_gap_eV": 0.0, "magnetic_order": "ferromagnetic", "net_spin_moment_μB_per_formula_unit": 4.2, "largest_atomic_spin_moment_μB": 3.99}, "measured": ["Measured at an unlisted temperature: a = 6.383 Å (Physica Status Solidi, Sectio A: Applied Research 3, 959, 1970; COD 1538726). The relaxed volume is 2.0% smaller."], "notes_on_the_results": {"notes": ["Relaxed Pd₂MnSn: space group Fm-3m, 4 atoms in the primitive cell, 15.92 Å³ per atom, 10.08 g/cm³", "Neighbours: Pd has 4 Sn at 2.74 Å, 4 Mn at 2.74 Å and 6 Pd at 3.17 Å. Mn has 8 Pd at 2.74 Å and 6 Sn at 3.17 Å. Sn has 8 Pd at 2.74 Å and 6 Mn at 3.17 Å.", "Formation energy: −0.413 eV per atom, from fcc Pd (space group Fm-3m, ferromagnetic in OFR2, unlike the real metal), antiferromagnetic γ-Mn (space group I4/mmm, not its usual form) and grey Sn (space group Fd-3m).", "Magnetism: ferromagnetic, with a net moment of 4.20 μB per formula unit (μ₀M = 0.768 T). The moments within atomic spheres, whose radii are about 0.4 of each atom's shortest bond and so grow with it, are Pd 0.09, Mn 3.99, Sn −0.04 μB.", "This is the lowest state found from five collinear starts. On the structure relaxed from parallel spins, rougher runs with fewer k-points give the states these energies in meV per Mn, by the share of Mn–Mn pairs that are opposed: parallel, 0; 2/3 at 4.49 Å and 1/3 at 6.35 Å, +35; 1/4 at 4.49 Å and half at 6.35 Å, +41; half at 4.49 Å and all at 6.35 Å, +45. With each relaxed and with the full k-points, the best other state of short period lies 41 meV per Mn higher. An order that turns over less often, as with two layers up and two down, or unevenly, as with one spin in four, lies closer to parallel spins, at +35 meV per Mn in the rougher runs, but isn't counted as the best other state. The list leaves out further states, from +64 up.", "Band gap (OFR2): none, so it is a metal. The density of states at the Fermi level, averaged over about 0.1 eV, is 0.40 per eV per atom. Its spin polarisation is 9%, in favour of the minority spin."]}, "run_times": {"this_calculation": ["VASP, OFR2 single point, 5 runs (spin-polarised, light settings): from 3.0 min (4 atoms, 4×4×4 k-mesh) to 14 min (8 atoms, 216 k-points) on 4 vCPUs (AMD EPYC), summing to 32 min.", "VASP, OFR2 single point, 4 runs (spin-polarised): from 5.9 min to 29 min (both of those: 16 atoms, 128 k-points, light settings) on 16 vCPUs, summing to 50 min.", "The learned potential PET-OMat, finite-difference Hessian to precondition DFT's relaxation, 4 runs: from 7 s (8 atoms) to 10 s (4 atoms) on 4 vCPUs (AMD EPYC), summing to 33 s.", "VASP, OFR2 relaxation, with its SCF unconverged (4 atoms, 7×7×7 k-mesh, spin-polarised): 33 min on 16 vCPUs (AMD EPYC).", "VASP, check of an input that wasn't run, unfinished: 1 s on 16 vCPUs (Intel Xeon).", "VASP, OFR2 relaxation, 4 runs (spin-polarised): from 18 min (4 atoms, 12×12×12 k-mesh, 3 steps) to 91 min (8 atoms, 392 k-points, 3 steps) on 16 vCPUs, summing to 3.6 h.", "VASP, OFR2 single point with band energies (4 atoms, 12×12×12 k-mesh, bands at 72 k-points, spin-polarised): 6.7 min on 16 vCPUs (AMD EPYC).", "Together these used 83 vCPU-hours."]}}